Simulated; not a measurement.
{"material": "amorphous Al₀.₅Si₀.₅O₁.₂₇N₀.₃₂ on monolayer MoSe₂", "family": "amorphous insulators on monolayer channels", "design": {"channel": "MoSe2", "host": "Si", "guest": "Al", "share": 0.5, "nitrogen": 0.2}, "what": "one cell of amorphous Al₀.₅Si₀.₅O₁.₂₇N₀.₃₂", "formula": "Al24N16O60Si24", "method": "Quenched from the melt with the learned potential PET-MAD, which also gave the vibrations, and relaxed with its cell in r²SCAN (our DFT code). The gap with vibrations is from one snapshot, so its difference from the gap at rest is noisy. A gap is at Γ. It passes over one filled level for every 20 anions, and up to as many empty ones that are spread over fewer than ten atoms. The optical permittivity is from r²SCAN in VASP.", "check_against_measurements": {"summary": "This method failed its check, against 20 barriers for holes by photoemission on MoS₂ and WS₂ of one or more layers. A change of insulator was 1.31 eV off (root mean square), where 0.5 was allowed and predicting no change gives 1.28. The values were 1.0 eV off, and the worst, one each of TiO₂ and ZnO, 2.5 eV. Three changes of channel on silica were 0.95 eV off, against 0.57. Six conduction edges by internal photoemission were from 0.4 eV too low to 1.4 eV too high. These figures are from before hydrogen was tethered to the anions in the melt. The channel's gap, which the barrier for electrons subtracts, is unchecked, as are the density, the permittivity and the bonds.", "properties": {}}, "caveats": ["By our own rule, a cell is partly crystallised if its cations' strongest Bragg peak is over half a perfect crystal's. Glassy ones have 0.15 to 0.4 of it, and some lie between.", "The hybrid's gaps of these glasses can miss those of real films by about 2 eV either way. Silica's is 9.9 eV against a measured 8.9 (Afanas'ev and Stesmans, 2000)."], "quench_ps": 13.8, "partly_crystallised": false, "density_g_cm3": 2.429, "optical_permittivity_zz": 2.488, "gap_ev": {"r2scan": 4.006, "hse06": 4.968, "dielectric_dependent_pbe0": 7.115, "dielectric_dependent_pbe0_with_vibrations": 6.498}, "cations": {"Al": {"anions_around": 4.417, "median_bond_angstrom": 1.828}, "Si": {"anions_around": 4.0, "median_bond_angstrom": 1.659}}, "largest_force_left_ev_angstrom": 0.036, "structure_from_learned_potential": {"lattice_angstrom": [[11.986, 0.0, 0.0], [0.0, 11.986, 0.0], [0.0, 0.0, 11.986]], "sites_fractional": [["O", 0.6457, 0.4535, 0.8277], ["O", 0.9177, 0.7559, 0.7327], ["N", 0.5717, 0.7855, 0.0145], ["O", 0.1896, 0.7824, 0.2418], ["N", 0.027, 0.4936, 0.575], ["O", 0.5415, 0.2224, 0.8811], ["O", 0.2552, 0.4687, 0.5299], ["Si", 0.1459, 0.4216, 0.5945], ["N", 0.8145, 0.9335, 0.2151], ["O", 0.8286, 0.3607, 0.6761], ["O", 0.3999, 0.3733, 0.7608], ["N", 0.7091, 0.8467, 0.3658], ["N", 0.1498, 0.1789, 0.0478], ["N", 0.4536, 0.423, 0.2247], ["Al", 0.252, 0.8886, 0.9083], ["O", 0.5929, 0.2942, 0.3198], ["Si", 0.5251, 0.6497, 0.0246], ["Al", 0.9963, 0.1918, 0.029], ["Si", 0.2158, 0.138, 0.928], ["Si", 0.0148, 0.5719, 0.4587], ["O", 0.0195, 0.1579, 0.6887], ["Si", 0.2753, 0.3209, 0.7703], ["Si", 0.1409, 0.8749, 0.1547], ["Al", 0.5356, 0.3587, 0.7998], ["Si", 0.588, 0.1511, 0.7682], ["Si", 0.5284, 0.3097, 0.1945], ["Al", 0.9358, 0.2994, 0.2385], ["O", 0.4947, 0.2025, 0.1265], ["O", 0.9455, 0.9582, 0.7681], ["Al", 0.9558, 0.4656, 0.0384], ["Al", 0.1115, 0.5054, 0.1922], ["Al", 0.8882, 0.9494, 0.0889], ["O", 0.8139, 0.9003, 0.9745], ["O", 0.0045, 0.0523, 0.3589], ["Si", 0.6944, 0.9651, 0.2786], ["Si", 0.6672, 0.8169, 0.4983], ["Al", 0.9529, 0.7118, 0.0807], ["N", 0.5202, 0.9987, 0.9888], ["O", 0.8158, 0.2777, 0.3171], ["O", 0.7416, 0.6695, 0.8921], ["Si", 0.9984, 0.0829, 0.7997], ["O", 0.1196, 0.2956, 0.5471], ["Al", 0.8613, 0.4982, 0.5914], ["N", 0.3931, 0.8495, 0.8548], ["Si", 0.5172, 0.8993, 0.0936], ["O", 0.0922, 0.5559, 0.3399], ["Al", 0.8041, 0.4277, 0.8094], ["N", 0.2175, 0.4209, 0.107], ["O", 0.9038, 0.5043, 0.895], ["N", 0.505, 0.5185, 0.4668], ["Si", 0.7878, 0.169, 0.8948], ["Al", 0.8767, 0.642, 0.8326], ["O", 0.8048, 0.458, 0.0818], ["Al", 0.7076, 0.3233, 0.6011], ["Al", 0.1969, 0.6711, 0.3467], ["O", 0.5663, 0.5936, 0.6724], ["O", 0.0396, 0.3502, 0.9885], ["O", 0.5518, 0.8695, 0.5459], ["O", 0.8835, 0.2556, 0.1059], ["Si", 0.0652, 0.9988, 0.4679], ["O", 0.3125, 0.6707, 0.4275], ["O", 0.1522, 0.9982, 0.2047], ["Al", 0.0017, 0.8271, 0.8346], ["Si", 0.8242, 0.8061, 0.2762], ["O", 0.0332, 0.5905, 0.0894], ["O", 0.1193, 0.0726, 0.8532], ["O", 0.4021, 0.6251, 0.0777], ["O", 0.5902, 0.9548, 0.1926], ["Al", 0.3099, 0.7368, 0.1461], ["Al", 0.8834, 0.8776, 0.6523], ["O", 0.1478, 0.0788, 0.5359], ["O", 0.1301, 0.8904, 0.4133], ["O", 0.8356, 0.7149, 0.1726], ["O", 0.7039, 0.4645, 0.5473], ["O", 0.9863, 0.4265, 0.1944], ["Si", 0.6912, 0.4895, 0.1473], ["O", 0.2488, 0.2067, 0.6941], ["O", 0.6399, 0.3572, 0.1188], ["Al", 0.5952, 0.9124, 0.6791], ["O", 0.5979, 0.2687, 0.6916], ["Si", 0.1359, 0.1843, 0.6197], ["N", 0.9716, 0.9111, 0.5367], ["O", 0.7028, 0.226, 0.4986], ["Si", 0.0213, 0.8141, 0.447], ["O", 0.8043, 0.5637, 0.7211], ["O", 0.6157, 0.5671, 0.0706], ["O", 0.2235, 0.8331, 0.051], ["Si", 0.6095, 0.5683, 0.5482], ["O", 0.72, 0.1187, 0.7893], ["Si", 0.5101, 0.7815, 0.8688], ["O", 0.0557, 0.219, 0.25], ["N", 0.9195, 0.133, 0.905], ["Al", 0.56, 0.1406, 0.0136], ["N", 0.5153, 0.0341, 0.7495], ["O", 0.9523, 0.7269, 0.9339], ["Si", 0.1739, 0.3195, 0.0196], ["O", 0.8808, 0.5772, 0.4609], ["O", 0.9707, 0.0662, 0.1226], ["N", 0.6218, 0.8214, 0.7972], ["O", 0.7847, 0.3083, 0.9007], ["N", 0.3104, 0.0359, 0.9124], ["O", 0.6729, 0.6817, 0.5075], ["O", 0.7096, 0.1614, 0.0121], ["O", 0.5132, 0.6389, 0.8847], ["Al", 0.3604, 0.5532, 0.4868], ["Al", 0.3402, 0.4939, 0.1531], ["O", 0.6745, 0.5105, 0.276], ["Si", 0.4362, 0.9899, 0.87], ["Al", 0.5522, 0.4584, 0.3396], ["O", 0.4129, 0.8395, 0.1538], ["Al", 0.7113, 0.8115, 0.9269], ["O", 0.1401, 0.8406, 0.8376], ["N", 0.2512, 0.2782, 0.9018], ["Si", 0.7072, 0.2187, 0.3664], ["O", 0.2569, 0.6019, 0.2167], ["O", 0.9375, 0.7816, 0.347], ["O", 0.0805, 0.6957, 0.4767], ["Si", 0.0516, 0.0868, 0.235], ["Al", 0.6474, 0.6022, 0.7925], ["O", 0.6854, 0.0905, 0.3297], ["O", 0.1838, 0.4112, 0.7256], ["Al", 0.7629, 0.3076, 0.0502], ["O", 0.0123, 0.8489, 0.1114], ["O", 0.7418, 0.881, 0.6067]]}, "structure_after_r2scan": {"lattice_angstrom": [[11.811, -0.253, 0.176], [-0.253, 12.141, -0.085], [0.176, -0.085, 11.957]], "sites_fractional": [["O", 0.6439, 0.4474, 0.831], ["O", 0.9044, 0.7661, 0.7453], ["N", 0.5784, 0.788, 0.0185], ["O", 0.1864, 0.7775, 0.2441], ["N", 0.0277, 0.5043, 0.5831], ["O", 0.5344, 0.2174, 0.8828], ["O", 0.2566, 0.4828, 0.5381], ["Si", 0.144, 0.4313, 0.6006], ["N", 0.8075, 0.9205, 0.2039], ["O", 0.8261, 0.3612, 0.6732], ["O", 0.403, 0.3787, 0.7534], ["N", 0.7061, 0.8464, 0.3667], ["N", 0.15, 0.179, 0.0436], ["N", 0.4527, 0.4213, 0.2314], ["Al", 0.2439, 0.8859, 0.9139], ["O", 0.5914, 0.2891, 0.3189], ["Si", 0.535, 0.651, 0.0288], ["Al", 0.9956, 0.1915, 0.0252], ["Si", 0.2177, 0.138, 0.9217], ["Si", 0.0169, 0.5717, 0.4615], ["O", 0.0131, 0.1655, 0.6798], ["Si", 0.2748, 0.3248, 0.7644], ["Si", 0.1433, 0.8692, 0.1582], ["Al", 0.5318, 0.3511, 0.8026], ["Si", 0.5846, 0.1477, 0.7687], ["Si", 0.5247, 0.3091, 0.1986], ["Al", 0.9392, 0.2963, 0.2373], ["O", 0.4865, 0.2032, 0.1294], ["O", 0.9398, 0.9684, 0.7618], ["Al", 0.9643, 0.4633, 0.0336], ["Al", 0.117, 0.504, 0.1911], ["Al", 0.8978, 0.94, 0.0867], ["O", 0.8425, 0.8911, 0.9571], ["O", 0.0023, 0.0466, 0.3487], ["Si", 0.6941, 0.9617, 0.2785], ["Si", 0.6668, 0.8141, 0.5015], ["Al", 0.9549, 0.7018, 0.085], ["N", 0.5158, 0.9966, 0.9927], ["O", 0.8162, 0.2804, 0.3185], ["O", 0.7397, 0.6673, 0.8914], ["Si", 0.9971, 0.0905, 0.7914], ["O", 0.115, 0.3091, 0.544], ["Al", 0.8613, 0.4973, 0.5942], ["N", 0.3895, 0.8434, 0.8629], ["Si", 0.5173, 0.8996, 0.0964], ["O", 0.0954, 0.549, 0.3444], ["Al", 0.8059, 0.425, 0.8097], ["N", 0.2235, 0.4202, 0.1036], ["O", 0.9086, 0.5019, 0.8925], ["N", 0.5074, 0.5255, 0.4686], ["Si", 0.7862, 0.1717, 0.8936], ["Al", 0.8801, 0.6388, 0.835], ["O", 0.8111, 0.4557, 0.0816], ["Al", 0.7032, 0.3231, 0.5994], ["Al", 0.1981, 0.6697, 0.348], ["O", 0.5697, 0.5952, 0.677], ["O", 0.0447, 0.3475, 0.9841], ["O", 0.5475, 0.8555, 0.5535], ["O", 0.8824, 0.2513, 0.1062], ["Si", 0.0629, 0.0025, 0.4594], ["O", 0.3189, 0.6745, 0.4208], ["O", 0.1553, 0.9964, 0.1959], ["Al", 0.9705, 0.8438, 0.8582], ["Si", 0.8195, 0.8011, 0.2749], ["O", 0.0399, 0.588, 0.0909], ["O", 0.1223, 0.0889, 0.8356], ["O", 0.4101, 0.6233, 0.0852], ["O", 0.5873, 0.958, 0.1965], ["Al", 0.3093, 0.7315, 0.1459], ["Al", 0.8836, 0.8798, 0.6538], ["O", 0.1425, 0.0935, 0.5206], ["O", 0.1328, 0.8982, 0.4058], ["O", 0.8322, 0.7044, 0.176], ["O", 0.7006, 0.4634, 0.5514], ["O", 0.9912, 0.4221, 0.1909], ["Si", 0.696, 0.4909, 0.1464], ["O", 0.2473, 0.2179, 0.6791], ["O", 0.6383, 0.3591, 0.1184], ["Al", 0.5952, 0.9093, 0.6819], ["O", 0.594, 0.2632, 0.6932], ["Si", 0.1315, 0.196, 0.6085], ["N", 0.9728, 0.9107, 0.5336], ["O", 0.6951, 0.2255, 0.4974], ["Si", 0.0226, 0.8169, 0.4408], ["O", 0.806, 0.5603, 0.7248], ["O", 0.6231, 0.568, 0.0714], ["O", 0.2256, 0.8236, 0.0538], ["Si", 0.6136, 0.5697, 0.5515], ["O", 0.7183, 0.1229, 0.7875], ["Si", 0.5099, 0.7807, 0.874], ["O", 0.0573, 0.2169, 0.2478], ["N", 0.9181, 0.1364, 0.9012], ["Al", 0.552, 0.1399, 0.0165], ["N", 0.5136, 0.0282, 0.7509], ["O", 0.9524, 0.716, 0.9401], ["Si", 0.1797, 0.3186, 0.0155], ["O", 0.8816, 0.5711, 0.4625], ["O", 0.9714, 0.063, 0.1172], ["N", 0.6237, 0.8283, 0.8027], ["O", 0.7861, 0.3088, 0.902], ["N", 0.3065, 0.0327, 0.9107], ["O", 0.6836, 0.6821, 0.5108], ["O", 0.7041, 0.1628, 0.0116], ["O", 0.5148, 0.6393, 0.8897], ["Al", 0.3642, 0.5651, 0.4882], ["Al", 0.3458, 0.4932, 0.1564], ["O", 0.6794, 0.5116, 0.2762], ["Si", 0.4338, 0.9843, 0.8734], ["Al", 0.5533, 0.462, 0.3419], ["O", 0.4121, 0.8361, 0.1583], ["Al", 0.7184, 0.809, 0.9204], ["O", 0.1119, 0.8667, 0.8668], ["N", 0.2585, 0.2773, 0.8959], ["Si", 0.7043, 0.2168, 0.3649], ["O", 0.2554, 0.5997, 0.2159], ["O", 0.9343, 0.7831, 0.3446], ["O", 0.0814, 0.7009, 0.4678], ["Si", 0.0559, 0.0865, 0.2259], ["Al", 0.6481, 0.5927, 0.7959], ["O", 0.6927, 0.0876, 0.3287], ["O", 0.1804, 0.4128, 0.7306], ["Al", 0.7639, 0.3065, 0.0532], ["O", 0.0124, 0.8417, 0.1173], ["O", 0.7412, 0.8845, 0.606]]}, "run_times": ["r²SCAN and HSE06 on the channel in our DFT code, 2 runs (3 to 12 atoms): 10 to 58 s each on 16 vCPUs (AMD EPYC).", "melt, quench and vibrations of the glass with PET-MAD, 6 runs (124 atoms): 2,225 to 3,241 s each on 4 vCPUs (AMD EPYC).", "r²SCAN relaxation of the glass in our DFT code, 6 runs (124 atoms): 115 to 308 s each on 16 vCPUs (AMD EPYC, Intel Xeon).", "levels of the glass in our DFT code, once with HSE06 and twice with dielectric-dependent PBE0, 6 runs (124 atoms): 202 to 381 s each on 16 vCPUs (AMD EPYC, Intel Xeon).", "melt and quench of the film with PET-MAD, 16 runs (157 atoms): 2,456 to 3,215 s each on 4 vCPUs (AMD EPYC).", "relaxation of the sheet on the film with PET-MAD and D3, 16 runs (193 atoms): 375 to 791 s each on 4 vCPUs (AMD EPYC).", "r²SCAN+rVV10 relaxation of the stack in our DFT code, 16 runs (193 atoms): 83 to 189 s each on 16 vCPUs (AMD EPYC, Intel Xeon)."]}